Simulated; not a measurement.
{"formula": "Ta4BSe5", "space_group": "C2/m", "property": "orbital make-up of the electronic states", "method": {"name": "r²SCAN, with Löwdin's projections of the states", "program": "our DFT code", "known_error": "In our tests on 61 crystals, our DFT code and VASP agreed within 0.05 eV on a centre and 1 point on a share nine times in ten, but another choice of orbitals often changes a share by 10 to 60% of itself, and typically moves a centre by 0.1 eV, or by 0.3 for an early metal's d and 0.7 for a metal's p."}, "notes": ["Our DFT code projects the states on free atoms' orbitals, made orthogonal by Löwdin's method, and our own script averages over energy, so counts and shares are approximate.", "A shell's centre is the mean energy of the middle 80% of its filled states, over all its element's atoms, and its marks are the means around their 10% and 90% points. Its count includes its share of the bonds, so a formally empty shell has one too.", "Energies are from the Fermi level, and states are counted down to −17 eV. A shell may have gaps between its marks, so its centre is a mean and needn't be a level. Weight in a distant band can pull a mark far out, and the centre too.", "Densities of states are of both spins, and are converged to about 5%, except beside narrow peaks and in dips. Those at the Fermi level are averaged over about 0.1 eV, so beside a steep edge they take in its tail.", "The rest of the states lies in shells that aren't named, such as most elements' outer s, or in no orbital, as between the atoms. Most metals' empty p shells aren't projected on, so their neighbours' counts and shares take in part of that weight.", "These states are calculated without spin–orbit coupling, which would split Se 4p and Ta 5d."], "values": {"filled_shells": {"Ta 5d": {"electrons_per_atom": 3.8, "centre_eV": -3.55, "lower_mark_eV": null, "upper_mark_eV": -0.9}, "B 2p": {"electrons_per_atom": 2.6, "centre_eV": -3.95, "lower_mark_eV": -6.2, "upper_mark_eV": -2.7}, "Se 4p": {"electrons_per_atom": 4.4, "centre_eV": -3.74, "lower_mark_eV": -5.9, "upper_mark_eV": -1.5}}, "states_at_the_fermi_level_per_eV_per_atom": 0.21, "mean_states_per_eV_per_atom_in_ranges_from_the_fermi_level": {"−1.5 to 0 eV": 0.33, "−0.3 to 0 eV": 0.2, "0 to 0.3 eV": 0.18, "0 to 1.5 eV": 0.4}, "shares_at_the_fermi_level_percent": {"Ta 5d": 72, "Se 4p": 20, "B 2p": 1, "the rest": 6}, "states_at_the_fermi_level_per_eV_per_atom_of_its_element": {"Ta 5d": 0.37, "B 2p": 0.025, "Se 4p": 0.084}}, "structure": {"cell": {"a": 16.02, "b": 3.472, "c": 7.222, "beta": 102.85}, "sites": [["Ta", "4i", 0.1379, 0, 0.0707], ["Ta", "4i", 0.4989, 0, 0.2053], ["B", "2a", 0, 0, 0], ["Se", "2c", 0, 0, 0.5], ["Se", "4i", 0.3295, 0, 0.17], ["Se", "4i", 0.3371, 0, 0.6617]], "relaxed_in": "r²SCAN", "starting_structure": "a calculated one from the Alexandria database"}, "ground_state": {"method": "r²SCAN", "program": "our DFT code", "energy_above_hull_meV_per_atom": 0, "magnetic_order": "none"}, "notes_on_the_results": {"notes": ["Part of Ta 5d lies far down, among the s bands, which pull its lower mark down to −8.4 eV, so that isn't given as a value.", "Within 1.5 eV of the Fermi level the density of states, per eV and atom and averaged over about 0.1 eV, is highest (0.82) at the upper end of that range. Within 1.5 eV of the Fermi level it is lowest (0.16) at +0.20 eV."]}, "run_times": {"this_property": ["Our DFT code, r²SCAN single point with density of states (10 atoms, 605 k-points, 3,610-point k-mesh for the density of states): 75 s on 16 vCPUs (AMD EPYC)."]}}